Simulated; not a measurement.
{"property": "how strain changes a point defect's energies", "host": "B2 RuAl", "formula": "RuAl", "defect": "Re on a site of Ru", "symbol": "Re_Ru", "method": "Plane-wave PAW DFT, in a supercell of 128 sites with 6×6×6 k-points, Methfessel–Paxton smearing of 0.2 eV and the defect's own symmetry, at 0 K and without vibrations, dispersion or spin–orbit coupling. It started on that site and was rattled and relaxed, and no other site was searched. PBEsol relaxed the atoms to 0.005 eV/Å without strain, and to 0.01 at each strain of the series. r²SCAN and RPBE each moved the atoms again, without strain. Each method has its own lattice and elastic constants, and its cutoff's middle is 390 eV in PBEsol, 450 eV in r²SCAN and 390 eV in RPBE. Each relaxed cell was searched for lower electronic states of that symmetry. A strained one starts from the unstrained structure and magnetic order, so another form may come lower under strain. Dipoles come from the stress less the perfect supercell's, averaged over the defect's own symmetry.", "known_error": "On about 4×4×4 k-points the main method (PBEsol, or RPBE in Fe, Co and Ni) missed 63 measured volumes of solutes and vacancies in elemental metals by just over 25% of their mean size on average, with every clear sign right, which narrowly fails a mark that was set beforehand. It was worst in iron and for both vacancies that were checked, whose contractions came out about twice the measured ones. No compound was checked. The series' departures from straight lines depend on the k-mesh, and are unsure.", "definitions": "Strain and stress are positive in tension. The conventional cell's a lies along x and its b in the plane of x and y, and tensors are listed as xx, yy, zz, yz, xz and xy. The elastic dipole is minus the formation energy's slope in the strain, with the atoms' chemical potentials fixed. The relaxation volume is that energy's slope in the pressure, where 1 Å³ is 6.24 meV/GPa. It's the crystal's change of volume at a fixed number of sites. An atom's listed neighbours are only its nearest, and may leave out bonds that are over about a tenth longer. Under biaxial strain the crystal is a film on the named plane with a free face, and under uniaxial stress a bar along the named direction with free sides, both by linear elasticity.", "notes": [], "host_crystal": {"space_group": "Pm-3m", "a_b_c_Å": {"PBEsol": [2.976, 2.976, 2.976], "r²SCAN": [2.983, 2.983, 2.983], "RPBE": [3.021, 3.021, 3.021]}, "volume_per_atom_Å3": {"PBEsol": 13.18, "r²SCAN": 13.27, "RPBE": 13.79}, "bulk_modulus_GPa": {"PBEsol": 219, "r²SCAN": 221, "RPBE": 194}, "elastic_constants_in_PBEsol_GPa": {"C11": 337, "C12": 160, "C44": 136}}, "structure_in_PBEsol": {"point_group_within_0.04_Å": "m-3m", "in_words": "One Re has 8 Al at 2.65 Å and 6 Ru at 2.90 Å, and lies on a site of Ru, which in the perfect crystal has 8 neighbours at a mean 2.58 Å.", "nearest_atoms_Å": ["Re 0.00 0.00 0.00", "Al 1.53 1.53 1.53", "Al -1.53 1.53 1.53", "Al 1.53 1.53 -1.53", "Al -1.53 1.53 -1.53", "Al -1.53 -1.53 1.53", "Al 1.53 -1.53 1.53", "Al -1.53 -1.53 -1.53", "Al 1.53 -1.53 -1.53", "Ru 0.00 0.00 2.90", "Ru 2.90 0.00 0.00", "Ru -2.90 0.00 0.00", "Ru 0.00 0.00 -2.90", "Ru 0.00 2.90 0.00", "Ru 0.00 -2.90 0.00"]}, "Bader_charges_and_volumes_in_PBEsol": "Re -1.60 e and 21.8 Å³; the perfect host's Al +1.95 e and 5.3 Å³; the perfect host's Ru -1.95 e and 21.1 Å³", "elastic_dipole_eV": {"PBEsol": [2.4, 2.4, 2.4, 0.0, 0.0, 0.0], "r²SCAN": [3.0, 3.0, 3.0, 0.0, 0.0, 0.0], "RPBE": [2.1, 2.1, 2.1, 0.0, 0.0, 0.0]}, "relaxation_volume_Å3": {"PBEsol": 1.8, "r²SCAN": 2.1, "RPBE": 1.7}, "slopes_of_the_formation_energy": {"meV_per_%_of_biaxial_strain": {"(0 0 1)": {"PBEsol": -26, "r²SCAN": -32, "RPBE": -22}}, "meV_per_%_of_strain_under_uniaxial_stress": {"[1 0 0]": {"PBEsol": -9, "r²SCAN": -11, "RPBE": -7}}}, "agreement_of_the_methods": "Each of the defect's volumes and slopes has 3 methods. Of the 3 that aren't close to zero, they agree on every sign, and their range is a median 31% of the largest size.", "series_in_PBEsol": {"hydrostatic_pressure": {"volume_change_%": [-1.5, 0.0, 1.5], "pressure_GPa": [3.41, 0.0, -3.17], "defect": {"change_in_formation_energy_meV": [38, 0, -36], "mean_distance_from_Re_to_its_8_nearest_Al_Å": [2.641, 2.655, 2.668]}}, "biaxial_strain_on_(0 0 1)": {"strain_%": [-2.0, -1.0, 0.0, 1.0, 2.0], "stress_GPa": [-7.35, -3.56, 0.0, 3.35, 6.53], "volume_change_per_unit_strain": 1.05, "defect": {"change_in_formation_energy_meV": [57, 27, 0, -26, -58], "mean_distance_from_Re_to_its_8_nearest_Al_Å": [2.635, 2.644, 2.655, 2.665, 2.675]}}, "uniaxial_stress_along_[1 0 0]": {"strain_%": [-1.0, 0.0, 1.0], "stress_GPa": [-2.4, 0.0, 2.28], "volume_change_per_unit_strain": 0.36, "defect": {"change_in_formation_energy_meV": [9, 0, -8], "mean_distance_from_Re_to_its_8_nearest_Al_Å": [2.651, 2.655, 2.658]}}}, "run_times": ["PBEsol relaxation, in the DFT code (128 atoms): 61 s on 32 vCPUs (AMD EPYC 9755).", "PBEsol relaxation and search for lower states of the perfect supercell, in the DFT code (128 atoms): 69 s on 32 vCPUs (AMD EPYC).", "PBEsol relaxation and search for lower states, in the DFT code (128 atoms): 551 s on 32 vCPUs (AMD EPYC 9755).", "PBEsol relaxations and searches for lower states under strain of the perfect supercell, in the DFT code, 3 runs (128 atoms): 167 to 805 s each on 32 vCPUs (AMD EPYC).", "PBEsol relaxations and searches for lower states under strain, in the DFT code, 3 runs (128 atoms): 804 to 7,014 s each on 32 vCPUs (Intel Xeon).", "r²SCAN relaxation and search for lower states of the perfect supercell, in the DFT code (128 atoms): 114 s on 32 vCPUs (AMD EPYC).", "r²SCAN relaxation and search for lower states, in the DFT code (128 atoms): 1,213 s on 32 vCPUs (Intel Xeon).", "RPBE relaxation and search for lower states of the perfect supercell, in the DFT code (128 atoms): 80 s on 32 vCPUs (AMD EPYC).", "RPBE relaxation and search for lower states, in the DFT code (128 atoms): 576 s on 32 vCPUs (Intel Xeon)."]}